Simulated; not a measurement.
{"formula": "WPt2", "space_group": "Immm", "property": "electric field gradients and quadrupole couplings", "method": {"name": "r²SCAN", "program": "dft", "known_error": "In our tests on 74 crystals, 83 quadrupole couplings of various elements lay typically 10% from the measured ones, and within 25% four times in five, though small ones can be far off."}, "notes": ["The gradients are for atoms at rest. Vzz is the tensor's principal value of largest size.", "Spin–orbit coupling is left out, which can move the gradients at and beside W and Pt. In our tests it moved some heavy elements' by next to nothing, and Bi's in Bi₂Se₃ by over half.", "We haven't compared a gradient at W with measurement, so the known error doesn't cover it."], "caution": "Some of these results are doubtful; see the notes after them.", "values": {"sites": {"W": {"Vzz_1e21_V_per_m2": 6.24, "asymmetry": 0.82, "Vzz_axis": "along c (towards a neighbouring Pt)"}, "Pt": {"Vzz_1e21_V_per_m2": null}}}, "structure": {"cell": {"a": 2.773, "b": 3.954, "c": 8.3}, "sites": [["W", "2a", 0, 0, 0], ["Pt", "4i", 0, 0, 0.3369]], "relaxed_in": "r²SCAN", "starting_structure": "a calculated one from the Materials Project"}, "ground_state": {"method": "r²SCAN", "program": "dft", "energy_above_hull_meV_per_atom": 0, "magnetic_order": "none"}, "notes_on_the_results": {"notes": ["In 10²¹ V/m², Vzz comes out as −1.68 (asymmetry 0.74) at Pt. That isn't given as a value, since it's what is left of large parts that cancel, on which our codes have disagreed.", "By Löwdin's projections, W's d orbitals hold 4.95 electrons, and dxy + dx²−y² − (dxz + dyz)/2 − dz² is +0.15, with z along the axis of Vzz. These counts move charge from anions to cations, so they compare only between sites with like neighbours, and to about 0.03 electron. A positive imbalance makes Vzz more positive, but uneven p orbitals, which aren't counted, often outweigh it.", "Where the asymmetry is near 1, Vzz's sign and axis say little."]}, "run_times": {"this_property": ["r²SCAN single point with electric field gradients (3 atoms, 21,952 k-points): 24 s on 16 vCPUs (AMD EPYC).", "r²SCAN single point with electric field gradients (3 atoms, 8,232 k-points): 15 s on 4 vCPUs (AMD EPYC).", "r²SCAN single point (3 atoms, 4,608 k-points): 15 s on 4 vCPUs (AMD EPYC).", "Together these used 8.4 vCPU-minutes."]}}